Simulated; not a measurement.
{"formula": "NbPd2Cu2", "space_group": "C2/m", "property": "Bader charges", "method": {"name": "r²SCAN, with Bader's analysis of the density", "program": "our DFT code", "known_error": "In our tests on over 100 crystals, our DFT code's and VASP's mean charges of an element differed by 0.01 e in the median, and by about 0.3 e at most, in perchlorates, where our DFT code's match a calculation with all the electrons."}, "notes": ["A Bader charge is not an oxidation state: in a salt it's usually smaller, and in an alloy it also counts how the atoms share the space.", "Our own script averages the atoms' charges, and gives any maximum of the density on a bond between two like atoms of a non-metal or metalloid to those atoms.", "Electrons between the atoms, as in an electride, count as an atom's unless the density has a maximum there."], "structure": {"cell": {"a": 8.621, "b": 3.739, "c": 6.089, "beta": 134.21}, "sites": [["Nb", "2a", 0, 0, 0], ["Pd", "4i", 0.4063, 0, 0.2034], ["Cu", "4i", 0.1984, 0, 0.5919]], "relaxed_in": "r²SCAN", "starting_structure": "a calculated one from the Alexandria database"}, "values": {"mean_charges_e": {"Nb": 1.39, "Pd": -0.59, "Cu": -0.1}, "mean_basin_volumes_Å3": {"Nb": 13.0, "Pd": 16.4, "Cu": 12.3}}, "ground_state": {"method": "r²SCAN", "program": "our DFT code", "energy_above_hull_meV_per_atom": 38, "magnetic_order": "none"}, "run_times": {"this_property": ["Our DFT code, r²SCAN single point with Bader charges (5 atoms, 1,296 k-points): 28 s on 4 vCPUs (AMD EPYC)."]}}